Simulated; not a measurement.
{"formula": "MgO", "space_group": "Fm-3m", "property": "electronic permittivity and Born charges", "method": {"name": "HSE06 perturbation theory, with the ions held, on the structure from r²SCAN", "program": "dft", "known_error": "In our tests of HSE06 on 19 crystals without moments, the electronic permittivity was typically 2% from the measured one, and at worst 35% too low."}, "notes": ["The indices and the reflectance, at normal incidence, hold well below the gap and above the vibrations, and the polarisability is by Clausius and Mossotti's relation.", "The structure's stability wasn't tested in HSE06.", "The remaining notes are on the crystal's structure and ground state.", "The gap in r²SCAN is typically 20 to 30% too narrow, by our tests."], "caution": "The crystal's structure or ground state is in some doubt; see the notes after the results.", "values": {"electronic_permittivity": 2.97, "refractive_index": 1.72, "principal_refractive_indices": [1.724, 1.724, 1.724], "birefringence": 0.0, "reflectance_below_the_gap": 0.071, "electronic_polarisability_Å3_per_formula_unit": 1.76, "electronic_permittivity_tensor": [[2.97, 0, 0], [0, 2.97, 0], [0, 0, 2.97]], "born_charges_e": [{"site": "Mg", "mean": 1.99}, {"site": "O", "mean": -1.99}]}, "measured": ["The measured electronic permittivity is 2.95, at 295 K, by infrared reflectance, on a single crystal (Sun et al., arXiv:0704.2267, 2007).", "The measured refractive index is 1.735, for visible light (quoted by Fleischer et al., U.S. Geological Survey Bulletin 1627, 1984).", "An index that is measured with visible or near-infrared light lies above its long-wavelength limit, and the more so the nearer the light is to the gap.", "Measured: electronic permittivity 2.95 (table mostly at 300 K).", "Measured: electronic permittivity 3.01.", "Measured: electronic permittivity 2.95 (NaCl type, infrared reflectivity oscillator fit).", "Measured: refractive index 1.74 (mean index).", "Measured: refractive index 1.736 (mean index).", "Measured: refractive index 1.73 (periclase, single crystal, visible)."], "structure": {"cell": {"a": 4.204}, "sites": [["Mg", "4a", 0, 0, 0], ["O", "4b", 0.5, 0.5, 0.5]], "relaxed_in": "r²SCAN", "starting_structure": "a measured one from the Crystallography Open Database"}, "ground_state": {"method": "r²SCAN", "program": "dft", "energy_above_hull_meV_per_atom": 0, "magnetic_order": "none"}, "notes_on_the_results": {"notes": ["The remaining notes are on the crystal's structure and ground state.", "Learned potentials relaxed some other structures of this formula and put them higher, and DFT didn't calculate them, so one may still be lower."]}, "run_times": {"this_property": ["HSE06 single point (2 atoms, 5×5×5 k-mesh): 1 s on 16 vCPUs (Intel Xeon).", "HSE06 DFPT permittivity and Born charges with their ground state (2 atoms, 5×5×5 k-mesh, 6×6×6 k-mesh for the field's response in a reduced basis, 4×4×4 k-mesh for the exact exchange in that response): 10 s on 16 vCPUs (Intel Xeon).", "Together these used 2.9 vCPU-minutes."]}}